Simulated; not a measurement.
{"material": "amorphous SiO₂/largely crystalline HfO₂ with an oxide layer of 50% La and 50% Y", "family": "dipole layers between amorphous silica and largely crystalline hafnia", "design": {"dopant": "Y", "codopant": "La", "share": 50}, "added_cations_1e14_per_cm2": {"La": 3.63, "Y": 3.63}, "method": "Learned potentials made this structure. NEP89 quenched the two films, and PET-MAD relaxed them, and then, with every mass set to 25 u, melted the middle of the stack at 5000 K, held it at 3200 K for 4.5 ps, cooled it to 1400 K in 9 ps and then to 100 K, and relaxed it. r²SCAN at 500 eV (PAW, Γ point, dipole correction) then relaxed it for up to 12 steps, towards 0.12 eV/Å. Atoms tagged 0 stayed where the potentials put them, and those tagged 2 moved as one body. The undoped stacks' and crystalline oxides' values were calculated beforehand in the DFT code, with the same PAW files. A threshold shift is the vacuum step of a blank, which is the same stack with a layer of HfO₂, less this stack's.", "check_against_measurements": "This method missed its check: for six elements, differences between mean shifts were 0.32 V off, where 0.25 was allowed and predicting no change gives 0.44. That supports a large change's direction, and not its size. The other quantities are unchecked. Measured with Y alone, in other stacks: −0.14 V for 0.1 nm of its oxide, and −0.22 V for 0.7 nm (Zheng et al., IEEE Transactions on Electron Devices, 2022).", "limits": "There is no silicon channel, gate metal or fixed charge, and the layer was put at the interface by hand. The potentials have no explicit long-range electrostatics. PET-MAD's energies favour large dipoles more than r²SCAN's do, so it probably exaggerates differences between layers. The slab's free faces can set its gap. The melt's height is fixed by an assumed volume for each oxide, which the added thickness mostly repeats.", "note": "This is one small glass. Its step scatters from glass to glass by 0.6 to 1.2 V, depending on the layer, so only the mean of many is a prediction. A state's shares are as the DFT code divides it among the atoms, and another division would give other shares.", "zero_of_the_shifts": "The blank only adds HfO₂ to HfO₂, which should shift nothing, yet its vacuum step lies 0.26 ± 0.05 V from that of the stack with no layer, for an unknown cause. So the zero of these shifts is unsure by about that much, and those from the blank were mostly more negative than the measured ones.", "threshold_shift_of_all_cells_V": {"mean": -0.47, "standard_error": 0.073, "cells": 127, "mean_from_the_stack_with_no_layer": -0.209}, "r2SCAN": {"vacuum_step_hafnia_less_silica_eV": -1.248, "slab_gap_eV": 3.967, "highest_filled_state_shares": {"O": 0.95, "Si": 0.0, "Hf": 0.03, "La": 0.0, "Y": 0.01}, "lowest_empty_state_shares": {"O": 0.45, "Si": 0.0, "Hf": 0.54, "La": 0.01, "Y": 0.01}, "threshold_shift_V": -0.68, "largest_force_left_eV_per_angstrom": 0.068, "dopants": {"La": {"effective_coordination_number": 5.0, "oxygen_bond_angstrom": 2.414, "share_of_its_oxygens_on_Si": 0.5, "share_of_its_oxygens_on_Hf": 0.5}, "Y": {"effective_coordination_number": 5.43, "oxygen_bond_angstrom": 2.291, "share_of_its_oxygens_on_Si": 0.36, "share_of_its_oxygens_on_Hf": 0.64}}, "Si_O_Si_bridges": 43, "oxygens_on_one_Si": 10, "O_O_bonds": 0}, "structure_from_the_learned_potentials": {"cell_angstrom": [10.5, 10.5, 29.0], "elements": "O O O O Si O O Si Si Si O O Si O O O O Si Si O O O O O Si Si O Si O O O O O Si Si Si O Si Si Si Si O O O O O O Si O O O O O O O O O O Si Si Si O O Si O O Si O O O Si O O O O O Hf O O Hf O O O O Hf O O O O O O O Hf O Hf O Hf O O Hf O O Hf Hf Hf Hf O Hf Hf O O Hf O O Hf O O O O O O Hf Hf O Hf O O O O O Hf Hf Hf O O Hf O Hf O O Hf O O O La O O O O O Y O O Y Y O O La La La Y O O O", "tags": "10110100000110001001000101100101011111111000110110010101111011101001000121111222212212211111221112221112111221121212212121112112121222221221122211111111111111111111", "positions_angstrom": [[1.773, 6.256, 10.287], [8.428, 9.501, 7.202], [1.336, 2.551, 9.346], [8.721, 0.32, 13.884], [6.46, 1.243, 5.725], [7.555, 4.158, 10.383], [7.334, 5.438, 5.442], [0.918, 10.482, 6.24], [5.293, 10.36, 7.97], [8.407, 6.592, 5.901], [3.147, 2.494, 5.808], [1.092, 8.688, 17.56], [7.263, 7.918, 11.036], [2.041, 4.934, 5.779], [6.105, 4.55, 7.692], [6.341, 0.931, 7.318], [4.864, 10.243, 9.536], [0.314, 2.493, 8.052], [7.405, 8.448, 7.897], [2.129, 9.778, 9.719], [0.814, 1.424, 6.962], [8.409, 8.034, 5.07], [5.873, 8.886, 7.509], [4.723, 5.326, 9.805], [0.693, 5.272, 6.646], [3.634, 9.378, 10.236], [6.331, 2.548, 12.183], [3.574, 0.929, 5.854], [9.287, 2.164, 8.445], [5.422, 2.852, 9.603], [3.861, 0.274, 7.329], [3.729, 9.457, 11.81], [2.281, 0.068, 5.341], [0.693, 9.449, 9.057], [1.941, 5.684, 11.773], [7.719, 9.561, 13.552], [1.072, 6.458, 12.838], [0.52, 6.475, 9.325], [9.232, 1.375, 9.881], [8.704, 5.164, 10.912], [2.534, 1.976, 13.51], [7.872, 6.982, 7.393], [10.147, 10.115, 5.291], [5.003, 0.852, 5.055], [5.828, 7.212, 11.39], [0.051, 8.014, 9.46], [0.218, 3.897, 7.311], [6.697, 2.75, 10.652], [2.117, 1.7, 11.91], [9.927, 5.966, 5.875], [1.153, 6.205, 7.874], [3.873, 7.808, 9.799], [7.592, 0.254, 5.065], [3.701, 3.106, 13.742], [3.555, 4.084, 7.819], [7.683, 1.455, 10.292], [3.563, 6.078, 12.025], [8.302, 6.701, 11.405], [1.199, 2.647, 10.973], [6.264, 4.364, 6.06], [4.468, 6.62, 10.704], [10.058, 10.499, 9.624], [9.818, 5.444, 9.747], [4.898, 4.13, 8.733], [10.09, 2.168, 11.11], [6.743, 2.852, 5.611], [3.355, 4.049, 6.193], [1.536, 4.106, 11.608], [0.94, 9.397, 7.443], [4.732, 4.597, 5.505], [8.635, 9.6, 5.592], [7.44, 8.382, 9.509], [4.419, 9.528, 22.129], [2.345, 5.338, 15.414], [0.294, 2.982, 19.321], [3.134, 4.255, 20.27], [6.755, 3.261, 16.642], [7.188, 0.782, 23.889], [1.89, 9.527, 21.923], [0.648, 2.529, 23.511], [7.187, 7.784, 23.901], [8.558, 4.432, 20.38], [7.187, 4.277, 23.895], [4.744, 4.283, 23.938], [0.72, 9.356, 19.334], [4.744, 7.777, 23.94], [4.423, 2.531, 22.124], [5.537, 6.539, 18.837], [5.418, 1.546, 16.274], [5.97, 4.152, 19.479], [8.745, 3.523, 17.379], [9.402, 10.047, 18.701], [5.892, 2.529, 23.518], [9.666, 9.528, 22.132], [4.137, 4.793, 18.536], [7.122, 1.816, 18.208], [5.114, 0.478, 17.898], [4.746, 0.781, 23.94], [7.139, 6.037, 21.94], [5.891, 9.528, 23.521], [9.875, 4.51, 15.024], [7.96, 7.809, 20.35], [6.318, 2.202, 20.05], [0.642, 6.029, 23.514], [2.239, 2.477, 19.565], [9.363, 1.878, 18.457], [6.465, 9.241, 17.939], [3.304, 7.779, 22.409], [5.887, 6.03, 23.521], [3.254, 6.565, 17.786], [10.054, 7.079, 15.848], [8.552, 7.781, 22.422], [4.791, 7.355, 15.492], [7.137, 9.53, 21.936], [7.21, 5.892, 19.82], [4.421, 6.031, 22.121], [10.0, 4.283, 23.942], [4.379, 2.006, 19.134], [1.941, 7.782, 23.887], [6.186, 9.916, 14.001], [9.668, 6.032, 22.128], [9.024, 5.497, 16.694], [7.548, 9.635, 19.66], [2.598, 3.452, 17.841], [3.307, 4.28, 22.406], [1.902, 0.515, 19.647], [4.951, 4.219, 16.793], [1.894, 2.532, 21.923], [0.523, 7.601, 20.08], [1.941, 4.276, 23.88], [1.59, 6.912, 16.503], [3.309, 0.779, 22.406], [8.555, 4.281, 22.421], [10.001, 0.78, 23.94], [9.67, 2.533, 22.128], [0.646, 9.527, 23.513], [8.271, 1.041, 20.314], [8.558, 0.78, 22.418], [1.941, 0.777, 23.877], [5.823, 0.214, 19.924], [4.914, 7.839, 17.384], [1.891, 6.036, 21.927], [9.998, 7.777, 23.945], [7.143, 2.535, 21.934], [10.286, 9.601, 15.738], [0.556, 5.389, 17.567], [3.32, 0.671, 14.08], [3.894, 9.523, 17.399], [7.601, 9.186, 11.942], [1.151, 2.303, 14.301], [9.653, 6.406, 13.691], [7.19, 5.256, 16.047], [10.39, 1.392, 16.849], [1.116, 3.536, 16.224], [0.028, 5.553, 19.743], [8.675, 6.204, 18.527], [1.7, 8.41, 15.05], [4.468, 5.137, 14.718], [3.694, 8.92, 13.951], [9.186, 2.641, 13.632], [5.508, 1.533, 13.994], [9.238, 4.625, 12.327], [7.151, 2.824, 14.791], [8.52, 8.313, 14.217]]}, "structure_after_r2SCAN": {"cell_angstrom": [10.5, 10.5, 29.0], "elements": "O O O O Si O O Si Si Si O O Si O O O O Si Si O O O O O Si Si O Si O O O O O Si Si Si O Si Si Si Si O O O O O O Si O O O O O O O O O O Si Si Si O O Si O O Si O O O Si O O O O O Hf O O Hf O O O O Hf O O O O O O O Hf O Hf O Hf O O Hf O O Hf Hf Hf Hf O Hf Hf O O Hf O O Hf O O O O O O Hf Hf O Hf O O O O O Hf Hf Hf O O Hf O Hf O O Hf O O O La O O O O O Y O O Y Y O O La La La Y O O O", "tags": "10110100000110001001000101100101011111111000110110010101111011101001000121111222212212211111221112221112111221121212212121112112121222221221122211111111111111111111", "positions_angstrom": [[1.732, 6.25, 10.287], [8.428, 9.501, 7.202], [1.311, 2.533, 9.356], [8.513, 0.251, 13.944], [6.46, 1.243, 5.725], [7.545, 4.119, 10.391], [7.334, 5.438, 5.442], [0.918, 10.482, 6.24], [5.293, 10.36, 7.97], [8.407, 6.592, 5.901], [3.147, 2.494, 5.808], [0.796, 8.556, 17.656], [7.242, 7.909, 11.018], [2.041, 4.934, 5.779], [6.105, 4.55, 7.692], [6.341, 0.931, 7.318], [4.848, 10.23, 9.536], [0.314, 2.493, 8.052], [7.405, 8.448, 7.897], [2.116, 9.758, 9.733], [0.814, 1.424, 6.962], [8.409, 8.034, 5.07], [5.873, 8.886, 7.509], [4.717, 5.315, 9.804], [0.693, 5.272, 6.646], [3.624, 9.363, 10.252], [6.358, 2.451, 12.157], [3.574, 0.929, 5.854], [9.287, 2.164, 8.445], [5.4, 2.837, 9.593], [3.861, 0.274, 7.329], [3.706, 9.43, 11.831], [2.281, 0.068, 5.341], [0.687, 9.438, 9.057], [1.914, 5.643, 11.749], [7.558, 9.475, 13.545], [1.094, 6.409, 12.857], [0.488, 6.468, 9.314], [9.202, 1.352, 9.854], [8.685, 5.157, 10.902], [2.302, 1.847, 13.515], [7.872, 6.982, 7.393], [10.147, 10.115, 5.291], [5.003, 0.852, 5.055], [5.817, 7.19, 11.36], [0.026, 8.006, 9.445], [0.218, 3.897, 7.311], [6.687, 2.706, 10.62], [1.958, 1.602, 11.902], [9.927, 5.966, 5.875], [1.153, 6.205, 7.874], [3.848, 7.794, 9.802], [7.592, 0.254, 5.065], [3.516, 2.941, 13.68], [3.555, 4.084, 7.819], [7.641, 1.404, 10.216], [3.54, 6.031, 12.005], [8.281, 6.692, 11.373], [1.12, 2.616, 10.974], [6.264, 4.364, 6.06], [4.454, 6.607, 10.703], [10.053, 10.491, 9.616], [9.791, 5.427, 9.722], [4.898, 4.13, 8.733], [10.002, 2.179, 11.087], [6.743, 2.852, 5.611], [3.355, 4.049, 6.193], [1.531, 4.065, 11.581], [0.94, 9.397, 7.443], [4.732, 4.597, 5.505], [8.635, 9.6, 5.592], [7.444, 8.393, 9.5], [3.82, 9.242, 22.086], [1.966, 5.206, 15.462], [-0.11, 2.759, 19.325], [2.64, 4.014, 20.227], [6.388, 3.084, 16.593], [6.589, 0.496, 23.846], [1.292, 9.24, 21.88], [0.049, 2.242, 23.468], [6.589, 7.498, 23.858], [8.014, 4.077, 20.329], [6.589, 3.991, 23.852], [4.146, 3.996, 23.894], [0.342, 9.145, 19.442], [4.146, 7.49, 23.897], [3.825, 2.244, 22.081], [5.178, 6.313, 18.74], [5.115, 1.37, 16.159], [5.458, 3.942, 19.494], [8.377, 3.335, 17.329], [9.039, 9.835, 18.731], [5.294, 2.243, 23.475], [9.068, 9.242, 22.089], [3.712, 4.582, 18.491], [6.739, 1.639, 18.15], [4.762, 0.28, 17.766], [4.147, 0.495, 23.897], [6.54, 5.751, 21.897], [5.293, 9.242, 23.478], [9.537, 4.412, 15.011], [7.462, 7.554, 20.312], [5.87, 1.982, 19.965], [0.044, 5.743, 23.471], [1.84, 2.245, 19.516], [8.948, 1.702, 18.455], [6.117, 9.031, 17.843], [2.706, 7.492, 22.366], [5.289, 5.743, 23.478], [2.897, 6.416, 17.8], [9.677, 6.94, 15.958], [7.953, 7.494, 22.379], [4.454, 7.203, 15.422], [6.539, 9.244, 21.893], [6.763, 5.634, 19.777], [3.823, 5.745, 22.078], [9.402, 3.996, 23.899], [3.984, 1.791, 18.999], [1.342, 7.496, 23.844], [6.015, 9.771, 13.977], [9.069, 5.746, 22.085], [8.629, 5.333, 16.685], [7.123, 9.392, 19.6], [2.194, 3.229, 17.801], [2.709, 3.994, 22.363], [1.615, 0.272, 19.799], [4.56, 4.016, 16.779], [1.296, 2.245, 21.88], [0.125, 7.343, 20.047], [1.343, 3.99, 23.837], [1.205, 6.761, 16.597], [2.711, 0.493, 22.363], [7.957, 3.995, 22.378], [9.402, 0.494, 23.897], [9.072, 2.246, 22.085], [0.048, 9.24, 23.47], [7.789, 0.795, 20.279], [7.96, 0.494, 22.375], [1.342, 0.491, 23.834], [5.394, -0.019, 19.803], [4.567, 7.643, 17.316], [1.293, 5.749, 21.884], [9.4, 7.491, 23.902], [6.545, 2.248, 21.891], [9.922, 9.476, 15.843], [0.182, 5.204, 17.596], [3.038, 0.524, 14.101], [3.559, 9.337, 17.219], [7.536, 9.191, 11.919], [0.913, 2.235, 14.261], [9.644, 6.37, 13.732], [6.781, 5.102, 16.065], [10.041, 1.213, 16.899], [0.739, 3.395, 16.206], [-0.388, 5.282, 19.762], [8.29, 5.94, 18.555], [1.292, 8.218, 15.074], [4.129, 4.979, 14.707], [3.306, 8.76, 13.954], [8.856, 2.592, 13.561], [5.292, 1.355, 13.886], [9.234, 4.632, 12.315], [6.837, 2.703, 14.744], [8.37, 8.212, 14.17]]}, "run_times": ["melt and quench of 2 cells with the learned potential PET-MAD, 64 runs (164 atoms): 2,555 to 6,030 s each on 4 vCPUs (AMD EPYC, Intel Xeon).", "r²SCAN relaxation, 128 runs (164 atoms): 91 to 1,056 s each on 16 vCPUs (AMD EPYC, Intel Xeon).", "HSE06 single point, 4 runs (164 atoms): 394 to 1,043 s each on 16 vCPUs (AMD EPYC, Intel Xeon)."]}